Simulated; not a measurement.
{"formula": "CaMg7Al5", "space_group": "Imm2", "property": "plasma frequency and Fermi velocity", "method": {"name": "r²SCAN", "program": "The DFT code and BoltzTraP2 26.3.1", "known_error": "In our tests on 28 metals, its plasma frequencies missed the measured ones by 13% in the median and were mostly too high, most of all in the magnets Fe and FeSn, at 1.7 and 2.6 times the measured."}, "notes": ["BoltzTraP2 interpolated the bands from 6436 irreducible k-points. The sums over the Fermi surface are at 300 K, without spin–orbit coupling. The plasma frequency is Drude's, unscreened. All electrons are taken to have one mean free path λ, which isn't calculated. Correlations that make electrons heavier are left out."], "values": {"plasma_frequency_eV": 5.04, "rms_fermi_velocity_1e5_m_per_s": 7.32, "resistivity_times_mean_free_path_1e-16_ohm_m2": 15.1, "lowest_plasma_frequency_eV": 4.24, "highest_plasma_frequency_eV": 5.84, "resistivity_times_mean_free_path_along_best_axis_1e-16_ohm_m2": 12.0, "resistivity_times_mean_free_path_along_worst_axis_1e-16_ohm_m2": 19.6}, "structure": {"cell": {"a": 5.561, "b": 9.833, "c": 9.951}, "sites": [["Ca", "2a", 0, 0, 0], ["Mg", "2a", 0, 0, 0.3446], ["Mg", "2a", 0, 0, 0.641], ["Mg", "2b", 0, 0.5, 0.2697], ["Mg", "4d", 0, 0.2922, 0.4918], ["Mg", "4d", 0, 0.3507, 0.9898], ["Al", "2b", 0, 0.5, 0.7129], ["Al", "8e", 0.2496, 0.2448, 0.2407]], "relaxed_in": "r²SCAN", "starting_structure": "a calculated one from the Alexandria database"}, "ground_state": {"method": "r²SCAN", "program": "dft", "energy_above_hull_meV_per_atom": 24, "magnetic_order": "none"}, "notes_on_the_results": {"notes": ["The plasma frequency is 5.84 eV along a, 4.92 along b and 4.24 along c, with a root mean square of 5.04. On their own k-mesh, these sums have 0.38 states per eV and atom at the Fermi level.", "The resistivity times λ is 12.0 × 10⁻¹⁶ Ω m² along a, 15.7 along b and 19.6 along c, with a harmonic mean of 15.1."]}, "run_times": {"this_property": ["r²SCAN single point with band energies, 14 runs (13 atoms, 160 k-points): from 12 s (bands at 59 k-points) to 89 s (bands at 2,146 k-points) on 16 vCPUs (AMD EPYC), summing to 9.2 min.", "BoltzTraP2, band interpolation and Boltzmann transport, 5 runs (13 atoms, 6 bands): from 6 s (59 irreducible k-points) to 39 s (2,272 irreducible k-points) on 4 vCPUs (AMD EPYC), summing to 70 s.", "BoltzTraP2, band interpolation and Boltzmann transport (13 atoms, 6 bands, 6,436 irreducible k-points): 2.9 min on 32 vCPUs (AMD EPYC).", "Together these used 4.1 vCPU-hours."]}}